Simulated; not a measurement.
{"material": "a (110) superlattice of rutile TiO₂ and HfO₂, with 1 and 1 planes of cations in turn, stress-free", "wanted": "its permittivity, soft modes and gap, as a capacitor's dielectric", "series": ["a (110) superlattice of rutile TiO₂ and another oxide, with 1 and 1 planes of cations in turn, stress-free: that oxide changes", "a (hkl) superlattice of rutile TiO₂ and HfO₂, with 1 and 1 planes of cations in turn, stress-free: the layers' plane changes", "a (110) superlattice of rutile TiO₂ and HfO₂, stress-free: the number of planes of each changes"], "method": "Plane-wave PAW DFT in VASP 6.6.1 (a patched build, r10), at 0 K and without spin, in a neutral periodic cell, Ti₄Hf₄O₁₆. It has a cutoff of 600 eV, mostly the GW potentials, a correction for Pulay stress, and 12 k-points, moved a quarter of a step off Γ. The learned potential PET-MAD searched for distortions from 34 shaken starts, and PBEsol relaxed its lowest 3 minima and went on from the lowest. Each functional relaxed the atoms and the lattice itself, and went on downhill wherever a vibration at Γ was unstable, alone or with a strain, whose stiffness was taken from the learned potential. So only distortions with this cell's period were tried. Force constants are by central differences: along all 69 directions in PBEsol, and along the soft and polar ones (13 in r²SCAN+rVV10 and 15 in the LDA) in the others, with PBEsol's between the rest. Optical permittivities and Born charges are by perturbation theory, which VASP doesn't have for meta-GGAs. So each permittivity that is labelled r²SCAN+rVV10 has that functional's structure and forces, but PBEsol's optical part and Born charges on that structure. For fields of 1 MV/cm, the atoms are relaxed at fixed strain under the field's forces on their zero-field Born charges, with the symmetry that the field leaves. Gaps are on a finer mesh through Γ. A hybrid's is for the r²SCAN+rVV10 structure, as PBEsol's gap there plus the hybrid's change from it on a coarse mesh. The dielectric-dependent hybrid is PBE0 with its share of exact exchange set to 1 over PBEsol's mean optical permittivity there.", "definitions": "Permittivities are relative and at fixed strain, for one domain with classical ions at 0 K, and have no part from moving walls, hopping defects or carriers. a, b and c are the conventional axes of the ideal rutile structure, as this cell deforms them. Where it shears them, values along a, b and c are along the three perpendicular directions that lie nearest to them. A mean is a third of the trace. A numerical range is for every force constant being 0.1 eV/Å² stiffer or softer, and a permittivity is given as over a value where a direction that carries a dipole is too flat to resolve. The permittivity between two fields is the change in electric displacement over the change in field, each applied to the relaxed cell. An axis's soft mode is the lowest transverse vibration that gives at least a tenth of the ions' permittivity along it, or else the one that gives most. Where several give about a tenth, a slight change in the forces can change which that is. A negative frequency is an imaginary one. A polar distortion is one that allows a polarisation which the ions on their ideal sites wouldn't, and may be only a dopant's off-centring. Shifts are from the nearest ideal sites, less the anions' mean shift. Their polarisation has no part from the electrons, and includes that of the atoms that move around a dopant or vacancy, which isn't ferroelectricity. Space groups hold within 0.012 Å, and coordinations are Hoppe's effective ones. A cell's framework is the bonds of the cations on Ti's sites, up to 1.3 times each one's mean length. The cell counts as its phase while it keeps most of the ideal framework's bonds, gains few others, and keeps roughly its shape, so it may be tilted, distorted, or rebuilt around a dopant.", "known_errors": ["Against measurements, where the first method is judged by marks that were set beforehand. In these checks alone, a cell with any polar distortion counts as having a 1/ε of 0, since none of the measured crystals is ferroelectric.", "1/ε of rutile, anatase, SnO₂ and GeO₂ at room temperature, in r²SCAN+rVV10, PBEsol and the LDA: 7 values are off by a mean 27%, 31% and 21%, or with signs −23%, −31% and −19% (mark 20%). That misses.", "1/ε of rutile, titanates and BaZrO₃ under 50 K, in r²SCAN+rVV10, PBEsol and the LDA: 6 values are off by a mean 32%, 49% and 31%, or with signs −27%, −49% and −2.7% (mark 20%). That misses.", "1/ε between undoped oxides or their axes, in r²SCAN+rVV10, PBEsol and the LDA: 20 changes are off by 23%, 24% and 26% of their mean size (mark 50%); the sign is right in 20, 20 and 20 of 20 (mark 80%). That passes. Scored again afterwards, with each polar cell's own permittivity: 20 changes are off by 24%, 26% and 26% of their mean size; the sign is right in 20, 19 and 20 of 20.", "SrTiO₃'s permittivity between ±1 MV/cm at room temperature, from a fit that is probably extrapolated, and which of two directions in rutile a field lowers more, in r²SCAN+rVV10, PBEsol and the LDA: 1 value is off by 39%, 54% and 17%, or with signs 39%, 54% and 17% (mark 30%); the sign is right in 1, 1 and 1 of 1 (mark 100%). That misses.", "Undoped oxides' soft modes at room temperature, in r²SCAN+rVV10, PBEsol and the LDA: 11 values are off by a mean 17%, 27% and 15%, or with signs −14%, −27% and −9% (mark 15%). That misses.", "Undoped oxides' lattice constants at room temperature, in r²SCAN+rVV10, PBEsol and the LDA: 12 values are off by a mean 0.2%, 0.3% and 1.2%, or with signs −0.2%, −0.3% and −1.2% (mark 0.5%). That passes.", "Undoped oxides' optical permittivity, which for the first method is PBEsol's on its structure, in r²SCAN+rVV10, PBEsol and the LDA: 7 values are off by a mean 15%, 16% and 15%, or with signs 15%, 16% and 15% (mark 10%). That misses.", "Undoped oxides' gaps, mostly optical ones, in HSE06, the dielectric-dependent hybrid, r²SCAN+rVV10, PBEsol and the LDA: 18 values are off by a mean 8%, 6%, 29%, 42% and 40%, or with signs −2.6%, 3.0%, −29%, −42% and −40% (mark 10%); 11 changes are off by 38%, 20%, 38%, 48% and 43% of their mean size (mark 50%); the sign is right in 10, 11, 10, 9 and 10 of 11 (mark 80%). That passes.", "No superlattice has a check against measurements.", "Undoped rutile TiO₂ is much too soft here. Its permittivity in r²SCAN+rVV10 is about 270 along a and 440 along c, against a measured 90 and 167 at room temperature, and 115 and 251 at 4 K (Samara and Peercy). So it probably turns polar too readily with strain or dopants. In PBEsol even the stress-free crystal distorts, by its vibration at (½, ½, ¼), which the real one doesn't.", "A ferroelectric cell's permittivity is that of one frozen domain. So a dopant or strain that makes it more polar can lower it here, and yet raise it at room temperature, by bringing the Curie point nearer. No such permittivity has a check against measurements.", "A finer k-mesh moved a soft mode's force constant by up to 0.1 eV/Å² in rutile, anatase and SrTiO₃, which is about 3% of a permittivity of 100, and 30% of one of 1,000. Equivalent axes can differ by as much. Four cases were repeated whole on finer meshes, which moved their gaps by under 1%.", "In the first 63 repeats in Quantum ESPRESSO, with other potentials, PBEsol's 1/ε differed by a median 3%. Soft crystals differed more: KTaO₃'s permittivity was about 330 here and 2,500 there, and BaO's 109 and 75.", "The learned potential slightly favours polar forms. Of the first 135 cells that were searched again from another seed, two ended lower, by 1 and 4 meV per formula unit. "], "doubts": ["Some of these results are doubtful; see the notes after them."], "static_permittivity_normal_to_the_layers": {"r²SCAN+rVV10": 42.1, "PBEsol": 45.7, "LDA": 44.8}, "static_permittivity_along_a_b_c": {"r²SCAN+rVV10": [34.6, 34.6, 123], "PBEsol": [36.5, 36.5, 134], "LDA": [37.8, 37.8, 117]}, "mean_static_permittivity": {"r²SCAN+rVV10": 64.1, "PBEsol": 69.0, "LDA": 64.1}, "principal_static_permittivities": {"r²SCAN+rVV10": [27.0, 42.1, 123], "PBEsol": [27.2, 45.7, 134], "LDA": [28.0, 44.8, 119]}, "optical_permittivity_along_a_b_c": {"PBEsol on the r²SCAN+rVV10 structure": [5.42, 5.42, 6.33], "PBEsol": [5.37, 5.37, 6.27], "LDA": [5.49, 5.49, 6.38]}, "normal to the layers": {"static_permittivity's_numerical_range": {"r²SCAN+rVV10": [41.3, 42.8], "PBEsol": [44.8, 46.7], "LDA": [43.8, 45.9]}, "permittivity_between_fields_of_±1_MV_per_cm": {"r²SCAN+rVV10": 41.9, "PBEsol": 45.6, "LDA": 44.5}, "polarisation_gained_in_each_field_uC_per_cm2": {"r²SCAN+rVV10": [3.62, 3.62], "PBEsol": [3.95, 3.95], "LDA": [3.85, 3.85]}, "energy_stored_in_each_field_J_per_cm3": {"r²SCAN+rVV10": [1.81, 1.81], "PBEsol": [1.97, 1.97], "LDA": [1.91, 1.91]}}, "soft_mode_along_a_b_c_per_cm": {"r²SCAN+rVV10": [193, 193, 66], "PBEsol": [181, 181, 61], "LDA": [177, 177, 71]}, "its_share_of_the_ions'_permittivity": {"r²SCAN+rVV10": [0.48, 0.48, 0.49], "PBEsol": [0.49, 0.49, 0.54], "LDA": [0.45, 0.45, 0.22]}, "the_cell's_lowest_and_highest_optical_vibration_per_cm": {"PBEsol": [20, 825]}, "gap_eV": {"r²SCAN+rVV10": 2.75, "PBEsol": 2.38, "LDA": 2.33, "HSE06": 4.0, "dielectric-dependent hybrid": 4.04}, "dielectric-dependent_hybrid's_share_of_exact_exchange": 0.175, "space_group": {"r²SCAN+rVV10": "Pm, with a polar distortion", "PBEsol": "Pm, with a polar distortion", "LDA": "Pm, with a polar distortion"}, "a_b_c_A": {"r²SCAN+rVV10": [4.732, 4.732, 3.107], "PBEsol": [4.743, 4.743, 3.103], "LDA": [4.699, 4.699, 3.081]}, "angles_deg": {"r²SCAN+rVV10": [90.4, 89.6, 91.3], "PBEsol": [90.5, 89.5, 91.4], "LDA": [90.4, 89.6, 91.3]}, "volume_per_formula_unit_A3": {"r²SCAN+rVV10": 34.77, "PBEsol": 34.88, "LDA": 34.01}, "mean_polar_shift_of_Ti_along_a_b_c_A": {"r²SCAN+rVV10": [0.131, -0.131, 0.073], "PBEsol": [0.136, -0.136, 0.075], "LDA": [0.126, -0.126, 0.089]}, "polarisation_of_the_ions'_shifts_by_formal_charges_uC_per_cm2": {"r²SCAN+rVV10": 18.4, "PBEsol": 19.4, "LDA": 18.8}, "what_explains_them_in_r²SCAN+rVV10": {"by_element": {"Ti": {"mean_bond_A": 1.947, "shortest_bond_A": 1.811, "coordination": 5.1, "largest_shift_A": 0.23, "mean_PBEsol_born_charge_along_a_b_c_e": [5.12, 5.12, 6.8]}, "Hf": {"mean_bond_A": 2.06, "shortest_bond_A": 2.043, "coordination": 6.0, "largest_shift_A": 0.02, "mean_PBEsol_born_charge_along_a_b_c_e": [5.78, 5.78, 6.16]}, "O": {"largest_shift_A": 0.08, "mean_PBEsol_born_charge_along_a_b_c_e": [-2.73, -2.73, -3.24]}}, "framework's_bonds": {"ideal": 48, "lost": 0, "new": 0}, "valence_edge": {"over_the_mean_potential_at_the_oxygen_cores_eV": 122.46, "elements'_shares": {"O": 0.99}}, "conduction_edge": {"over_the_mean_potential_at_the_oxygen_cores_eV": 125.21, "elements'_shares": {"Ti": 0.87, "Hf": 0.07, "O": 0.06}}}, "changes": {"from": "rutile TiO₂, stress-free", "1000 over the mean static permittivity": {"r²SCAN+rVV10": 12.5, "PBEsol": 12.4, "LDA": 11.5, "methods_agree_on_the_sign": "yes"}, "the gap, in eV": {"r²SCAN+rVV10": 0.54, "PBEsol": 0.51, "LDA": 0.49, "HSE06": 0.6, "dielectric-dependent hybrid": 1.04, "methods_agree_on_the_sign": "yes"}}, "r²SCAN+rVV10_structure": {"cell_A": [[0.021, -0.021, 6.215], [4.679, 4.679, 0.0], [-4.783, 4.783, -0.032]], "fractional_positions": {"Ti": "0.2423 0.0000 0.4719; 0.7423 0.0000 0.4719; 0.0264 0.0000 0.9824; 0.5264 0.0000 0.9824", "Hf": "0.2511 0.5000 0.0050; 0.7511 0.5000 0.0050; 0.9982 0.5000 0.5051; 0.4982 0.5000 0.5051", "O": "0.9965 0.1855 0.5002; 0.2533 0.0000 0.8164; 0.2385 0.0000 0.2017; 0.4965 0.1855 0.5002; 0.7533 0.0000 0.8164; 0.7385 0.0000 0.2017; 0.2497 0.5000 0.7019; 0.7497 0.5000 0.7019; 0.0005 0.2936 0.0039; 0.0005 0.7064 0.0039; 0.2466 0.5000 0.3075; 0.5005 0.2936 0.0039; 0.5005 0.7064 0.0039; 0.7466 0.5000 0.3075; 0.9965 0.8145 0.5002; 0.4965 0.8145 0.5002"}}, "notes_on_the_results": {"doubts": ["In r²SCAN+rVV10, PBEsol and the LDA the cell is polar, so its permittivity may be a frozen ferroelectric's, and far from that at room temperature."]}, "run_times": ["a search with the learned potential PET-MAD (24 atoms): 110 s on 16 vCPUs (AMD EPYC).", "PBEsol relaxation in VASP, 4 runs (24 atoms): 214 to 490 s each on 16 vCPUs (AMD EPYC, Intel Xeon).", "PBEsol forces on displaced atoms in VASP, 4 runs (24 atoms): 604 to 1,151 s each on 16 vCPUs (AMD EPYC, Intel Xeon).", "r²SCAN+rVV10 relaxation in VASP (24 atoms): 683 s on 16 vCPUs (Intel Xeon).", "PBEsol permittivity and Born charges by perturbation theory in VASP, 2 runs (24 atoms): 723 to 1,016 s each on 16 vCPUs (AMD EPYC, Intel Xeon).", "r²SCAN+rVV10 forces on displaced atoms in VASP, 3 runs (24 atoms): 567 to 1,407 s each on 16 vCPUs (AMD EPYC, Intel Xeon).", "r²SCAN+rVV10 relaxation under constant forces in VASP (24 atoms): 860 s on 16 vCPUs (Intel Xeon).", "r²SCAN+rVV10 levels on a fine mesh in VASP (24 atoms): 727 s on 16 vCPUs (AMD EPYC).", "PBEsol relaxation under constant forces in VASP (24 atoms): 238 s on 16 vCPUs (AMD EPYC).", "PBEsol levels on a fine mesh in VASP, 2 runs (24 atoms): 258 to 377 s each on 16 vCPUs (AMD EPYC).", "LDA relaxation in VASP (24 atoms): 513 s on 16 vCPUs (AMD EPYC).", "LDA forces on displaced atoms in VASP, 2 runs (24 atoms): 281 to 918 s each on 16 vCPUs (AMD EPYC).", "LDA permittivity and Born charges by perturbation theory in VASP (24 atoms): 935 s on 16 vCPUs (AMD EPYC).", "LDA relaxation under constant forces in VASP (24 atoms): 233 s on 16 vCPUs (AMD EPYC).", "LDA levels on a fine mesh in VASP (24 atoms): 403 s on 16 vCPUs (AMD EPYC).", "HSE06 single point in VASP (24 atoms): 689 s on 32 vCPUs (AMD EPYC).", "dielectric-dependent hybrid single point in VASP (24 atoms): 922 s on 32 vCPUs (AMD EPYC)."]}